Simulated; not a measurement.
{"capacitor": "A film of tetragonal (P4mm) PbTiO₃ (001), 17 cation planes thick, ending in TiO₂, at the polar bulk's lattice, between Pd(001) electrodes", "model": "It's a periodic stack at 0 K, which starts as one domain with abrupt, coherent interfaces, though the search may move their outermost anions. One slab of the electrode joins the film's top to the next image's bottom, which shorts the capacitor. The cell's area is 15.0 Å², each plane has 1 of the film's cations, and the electrodes are strained onto it. All but three planes at each face of the film move sideways as one, so in its middle the octahedra can't tilt, nor the film polarise in its plane. Each electrode is centred on the fourfold axis of a simple perovskite's cell, and the stack is held to whatever symmetry it has.", "method": "Plane-wave PAW DFT in VASP 6.6.1 at 520 eV, with 6 irreducible k-points, Gaussian smearing of 0.15 eV and no spin. For each face the learned potential PET-MAD proposed structures, from the registries that keep a simple perovskite's fourfold axis, at one orientation of the electrode. The whole stack's atoms and its third cell vector were then relaxed in r²SCAN+rVV10, with PET-MAD proposing the steps. Every other method is a single point on that structure. A barrier is the distance from the Fermi level to the film's band edge, extrapolated to its outermost cations along the straight line of the electrostatic potential at its middle's atoms, whose slope is the field. In a polar (001) fluorite that line is fitted with a tail from each face, which falls to 31% a plane, so its field is the one that the middle would have without the faces' distortions. r²SCAN+rVV10's edges are those of a crystal that repeats the film's middle, on a Γ-centred mesh and without spin–orbit coupling. Each other method's edges are those, moved by its difference from r²SCAN+rVV10 in the bulk. r²SCAN+rVV10, PBEsol, LDA and RPBE, whose gaps are too small, are each self-consistent in the whole stack, as is TASK, whose gap is wider. The values with HSE06's edges keep r²SCAN+rVV10's potential and Fermi level in the stack. HSE06's shift of the bulk's edges is calculated with the PAW file Pb_d, and everything else with Pb_d_GW. The polarisation is the Berry phase of the crystal that repeats the middle, and the displacement field adds the electrons' response to the film's field, by PBEsol's optical permittivity. A layer's offset is null where it lacks a fifth or more of the bulk's anions. A contact is a pair within 1.2 times the sum of its covalent radii, and isn't a bond where anions lie between two metals.", "known_errors": "These ideal interfaces miss our marks against measured ones, which are rough, oxidised and full of defects. Our 52 barriers with HSE06's edges are a mean of 0.6 eV (28%) off, counting three that we couldn't calculate as wholly wrong, and their changes between electrodes 0.47 eV (94%), with 71% of signs right. In GaN the Fermi level always came out too near the valence band, by up to 1.2 eV. In our own tests, HSE06 in the whole stack differed from its edges alone by a mean of 0.15 eV, and by up to 0.7 (25%). An electrode twice as thick moved two stacks' barriers by up to 0.07 eV (3%), and Quantum ESPRESSO matched VASP's PBEsol barriers to a mean of 0.01 eV (under 1%). The barriers' changes on switching also miss our mark. Eight are a mean of 0.7 eV (130%) from measured ones, which is worse than guessing no change. SrRuO₃'s screening length on BaTiO₃ is 2.1 and 3.4 times two measured ones. An electrode twice as thick moved two stacks' changes by 0.05 eV (14 and 10%). Faces of nearly the same energy can have very different barriers, and the search can miss a lower one. Between HfO₂, Hf₀.₅Zr₀.₅O₂ and ZrO₂ on one electrode, beyond the usual shift between those films, 30% of the barriers differed by over 0.25 eV (14% of their mean), and the worst by 2.5 eV, which can reverse the change on switching. So such a difference may come from the face that was found, and not from the film or electrode.", "numerical_checks": "The relaxation took 8 DFT points, and left a largest force of 0.014 eV/Å. A single point with spin ended with moments of up to 0.40 µB, on Pd, and an energy 0.058 eV a cell lower. A finer k-mesh moves PBEsol's barriers by up to 0.044 eV (2.6% of its gap), and the voltage across the film from -0.997 to -0.964 V (by 3%). Spin moves r²SCAN+rVV10's barriers by up to 0.065 eV (3.2% of its gap), and the voltage across the film from -1.088 to -1.181 V (by 9%).", "doubts": ["Some of these results are doubtful; see the notes after them."], "the_film's_bulk": {"lattice": "stress-free", "atoms_in_its_cell": 5, "that_cell's_r²SCAN+rVV10_edges_A": [3.879, 3.879, 4.179], "angles_deg": [90.0, 90.0, 90.0], "gaps_eV": {"r²SCAN+rVV10": 2.04, "PBEsol": 1.7, "LDA": 1.64, "RPBE": 1.78, "TASK": 2.55, "HSE06": 2.94}, "the_polar_phase's_r²SCAN+rVV10_polarisation_across_the_film_uC_per_cm2": 91.8, "its_PBEsol_optical_permittivity": 6.77}, "the_electrodes": {"crystal": "fcc Pd", "face": "Pd(001)", "r²SCAN+rVV10_bulk_a_b_c_A": [3.899, 3.899, 3.899], "principal_strains_to_fit_the_film_percent": [-0.5, -0.5], "atomic_planes": 5, "atoms_in_its_first_plane": {"Pd": 2}}, "on_switching": {"about": "The downward state is the upward one inverted. Each electrode keeps one registry in both polarities, but its bonding can change. The effective screening length is ε₀ times the barrier's change over the displacement field's, and is negative where that bonding outweighs the imperfect screening.", "either_electrode": {"electron_barrier_with_the_polarisation_pointing_away_less_towards_it_eV": {"r²SCAN+rVV10": 1.09, "PBEsol": 1.0, "LDA": 0.98, "RPBE": 1.03, "TASK": 1.26, "the_methods_agree_in_sign": "yes", "PBEsol_on_a_finer_k-mesh": 0.96, "r²SCAN+rVV10_with_spin": 1.18}, "r²SCAN+rVV10_effective_screening_length_A": 0.066}}, "polarised_upwards": {"outcome": "It stays polar, with 82% of the bulk's polarisation across its middle.", "between_the_outermost_cation_planes_A": 32.67, "barriers_at_the_bottom_and_top_eV": {"HSE06's edges on r²SCAN+rVV10's line-up": {"for_electrons": [1.58, 0.49], "for_holes": [1.32, 2.41]}, "r²SCAN+rVV10": {"for_electrons": [1.05, -0.03], "for_holes": [0.95, 2.03]}, "PBEsol": {"for_electrons": [0.86, -0.14], "for_holes": [0.8, 1.79]}, "LDA": {"for_electrons": [0.81, -0.16], "for_holes": [0.78, 1.76]}, "RPBE": {"for_electrons": [0.9, -0.12], "for_holes": [0.83, 1.86]}, "TASK": {"for_electrons": [1.29, 0.04], "for_holes": [1.22, 2.47]}, "PBEsol_on_a_finer_k-mesh": {"for_electrons": [0.87, -0.09], "for_holes": [0.79, 1.75]}, "r²SCAN+rVV10_with_spin": {"for_electrons": [1.12, -0.06], "for_holes": [0.88, 2.06]}}, "upward_field_in_the_film_MV_per_cm": {"r²SCAN+rVV10": -3.3, "PBEsol": -3.1, "LDA": -3.0, "RPBE": -3.1, "TASK": -3.8}, "r²SCAN+rVV10_in_the_middle": {"upward_polarisation_of_its_structure_at_no_field_uC_per_cm2": 74.9, "upward_displacement_field_uC_per_cm2": 72.9, "strain_across_the_film_percent": -2.0}, "r²SCAN+rVV10_cation_planes_from_the_bottom": {"height_A": [0.0, 2.11, 4.07, 6.22, 8.16, 10.31, 12.25, 14.41, 16.35, 18.5, 20.45, 22.6, 24.55, 26.7, 28.64, 30.78, 32.67], "cations'_offset_above_their_layer's_anions_A": [0.27, 0.32, 0.28, 0.35, 0.27, 0.35, 0.27, 0.35, 0.27, 0.36, 0.27, 0.35, 0.28, 0.35, 0.28, 0.33, 0.29], "that_offset_in_the_bulk_A": [0.34, 0.47, 0.34, 0.47, 0.34, 0.47, 0.34, 0.47, 0.34, 0.47, 0.34, 0.47, 0.34, 0.47, 0.34, 0.47, 0.34], "states_at_the_Fermi_level_per_eV_and_cation": [0.066, 0.0049, 0.0023, 0.00019, 7.5e-05, 9.6e-06, 3.2e-06, 6.4e-07, 1.5e-06, 1.7e-06, 3.1e-05, 2.3e-05, 0.00062, 0.0005, 0.025, 0.022, 0.15], "cations'_mean_Bader_charge_e": [2.23, 1.44, 2.3, 1.43, 2.3, 1.43, 2.3, 1.43, 2.3, 1.43, 2.3, 1.43, 2.3, 1.43, 2.3, 1.43, 2.1]}, "r²SCAN+rVV10_interfaces": {"bottom": {"outermost_cations_to_the_electrode's_first_plane_A": 2.34, "that_plane's_buckling_A": 0.0, "outermost_non-metals'_heights_beyond_those_cations_A": {"O": [0.27, 0.27]}, "contacts_from_the_film_to_the_electrode": [{"pair": "O–Pd", "per_nm2": 13.3, "shortest_and_mean_A": [2.08, 2.08]}, {"pair": "Ti–Pd", "per_nm2": 26.6, "shortest_and_mean_A": [3.04, 3.04]}], "Bader_charge_of_the_electrode's_nearer_half_e_per_nm2": 1.6, "outermost_non-metals'_mean_Bader_charges_e": {"O": -1.13}, "search": "Of 4 structures relaxed on PET-MAD, no other was distinct and low enough to try in DFT."}, "top": {"outermost_cations_to_the_electrode's_first_plane_A": 2.0, "that_plane's_buckling_A": 0.0, "outermost_non-metals'_heights_beyond_those_cations_A": {"O": [-0.29, -0.29]}, "contacts_from_the_film_to_the_electrode": [{"pair": "O–Pd", "per_nm2": 13.3, "shortest_and_mean_A": [2.29, 2.29]}, {"pair": "Ti–Pd", "per_nm2": 26.6, "shortest_and_mean_A": [2.79, 2.79]}], "Bader_charge_of_the_electrode's_nearer_half_e_per_nm2": -1.17, "outermost_non-metals'_mean_Bader_charges_e": {"O": -1.2}, "search": "Of 4 structures relaxed on PET-MAD, no other was distinct and low enough to try in DFT."}}, "r²SCAN+rVV10_structure": {"formula": "Ti9O26Pb8Pd10", "cell_A": [[3.879, 0.0, 0.0], [0.0, 3.879, 0.0], [0.0, 0.0, 44.954]], "atoms_x_y_z_A": "Pd 1.94 1.94 -4.35; Pd 0.00 0.00 -4.34; Pd 1.94 0.00 -2.34; Pd 0.00 1.94 -2.34; O 1.94 0.00 -0.27; O 0.00 1.94 -0.27; Ti 1.94 1.94 0.00; O 1.94 1.94 1.79; Pb 0.00 0.00 2.11; O 1.94 0.00 3.79; O 0.00 1.94 3.79; Ti 1.94 1.94 4.07; O 1.94 1.94 5.87; Pb 0.00 0.00 6.22; O 1.94 0.00 7.89; O 0.00 1.94 7.89; Ti 1.94 1.94 8.16; O 1.94 1.94 9.96; Pb 0.00 0.00 10.31; O 1.94 0.00 11.98; O 0.00 1.94 11.98; Ti 1.94 1.94 12.25; O 1.94 1.94 14.05; Pb 0.00 0.00 14.41; O 1.94 0.00 16.07; O 0.00 1.94 16.07; Ti 1.94 1.94 16.35; O 1.94 1.94 18.15; Pb 0.00 0.00 18.50; O 1.94 0.00 20.17; O 0.00 1.94 20.17; Ti 1.94 1.94 20.45; O 1.94 1.94 22.25; Pb 0.00 0.00 22.60; O 1.94 0.00 24.27; O 0.00 1.94 24.27; Ti 1.94 1.94 24.55; O 1.94 1.94 26.35; Pb 0.00 0.00 26.70; O 1.94 0.00 28.36; O 0.00 1.94 28.36; Ti 1.94 1.94 28.64; O 1.94 1.94 30.45; Pb 0.00 0.00 30.78; O 1.94 0.00 32.38; O 0.00 1.94 32.38; Ti 1.94 1.94 32.67; Pd 1.94 0.00 34.67; Pd 0.00 1.94 34.67; Pd 1.94 1.94 36.67; Pd 0.00 0.00 36.68; Pd 1.94 0.00 38.64; Pd 0.00 1.94 38.64"}}, "notes_on_the_results": {"doubts": ["In this stack, in r²SCAN+rVV10 a band edge at a face is within 0.3 eV of the Fermi level or past it, so carriers may spill into the film and screen it more than they would with the true gap."]}, "run_times": ["r²SCAN+rVV10 relaxation of the film's bulk crystal in VASP (5 atoms): 538 s on 32 vCPUs (AMD EPYC).", "r²SCAN+rVV10, PBEsol, LDA, RPBE, TASK band edges of the film's bulk crystal in VASP (5 atoms): 48 s on 32 vCPUs (AMD EPYC).", "r²SCAN+rVV10, HSE06 band edges of the film's bulk crystal in VASP (5 atoms): 689 s on 32 vCPUs (AMD EPYC).", "r²SCAN+rVV10 Berry phases and PBEsol optical permittivity of the film's bulk crystal in VASP (5 atoms): 880 s on 32 vCPUs (AMD EPYC).", "r²SCAN+rVV10 relaxation of an electrode's bulk crystal in VASP (4 atoms): 240 s on 16 vCPUs (AMD EPYC).", "search for an interface's structure with the learned potential PET-MAD, 2 runs (28 atoms): 42 to 46 s each on 8 vCPUs (Intel Xeon).", "first relaxation of a capacitor with the learned potential PET-MAD (53 atoms): 22 s on 8 vCPUs (Intel Xeon).", "r²SCAN+rVV10 relaxation of a capacitor in VASP, with steps from PET-MAD (53 atoms): 2,203 s on 32 vCPUs (AMD EPYC).", "r²SCAN+rVV10 single point of a capacitor in VASP, with Bader charges by critic2 (53 atoms): 348 s on 32 vCPUs (AMD EPYC).", "PBEsol, LDA, RPBE single points of a capacitor in VASP (53 atoms): 428 s on 32 vCPUs (AMD EPYC).", "PBEsol single point of a capacitor in VASP (53 atoms): 391 s on 32 vCPUs (AMD EPYC).", "r²SCAN+rVV10 single point of a capacitor with spin in VASP (53 atoms): 993 s on 32 vCPUs (Intel Xeon).", "TASK single point of a capacitor in VASP (53 atoms): 406 s on 32 vCPUs (AMD EPYC).", "r²SCAN+rVV10 band edges and Berry phase of a crystal that repeats the film's middle in VASP (5 atoms): 96 s on 32 vCPUs (AMD EPYC)."]}